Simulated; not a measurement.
{"formula": "BaMn2As2", "space_group": "I4/mmm", "property": "each d shell's own U and V, and the gap and moments with them", "method": {"name": "linear response for U and V in r²SCAN, starting from the crystal as relaxed in r²SCAN", "program": "dft", "settings": {"element": "Mn"}, "run_in": "r²SCAN+U+V", "as_run": ["The DFT code calculated U and V by linear response in r²SCAN, from small finite shifts of the levels, in the ground state's magnetic order and with no atom moved, and repeated that until they were self-consistent."], "by_quantity": ["band gap, spin moment of Mn: r²SCAN with its own U and V"], "in_general": "U, the repulsion within a d shell, and V, that with the ligands' p shells, come from their occupations' response to shifted levels, self-consistently in r²SCAN, on the ground state's structure and magnetic order. A U belongs to its functional and orbitals, here the 2+ ions'. Gaps missed measured ones by 0.4 eV on average in chlorides, bromides and chalcogenides, and 1 in oxides. MnF₂'s is over 3 eV too narrow. The DFT code calculates the states, their responses and each U and V. Our own scripts take means, gaps and orbitals' shares from its outputs, and the middle of any V that it gives only as a range.", "caveats": ["U and V are calculated, but the orbitals on which they act were chosen here partly for giving gaps nearer to some measured ones, perhaps including this crystal's."]}, "notes": ["The DFT code calculated U and V by linear response in r²SCAN, from small finite shifts of the levels, in the ground state's magnetic order and with no atom moved, and repeated that until they were self-consistent."], "values": {"mean_U_by_linear_response_in_r²SCAN_in_eV": 5.2, "mean_V_to_the_ligands_by_linear_response_in_r²SCAN_in_eV": 0.17, "band_gap_by_r²SCAN+U+V_in_eV": 0.97, "band_gap_by_r²SCAN+U_with_its_own_U_and_no_V_in_eV": 0.94, "largest_moment_of_an_atom_by_r²SCAN+U+V_in_μB": 4.39}, "structure": {"cell": {"a": 4.162, "c": 13.491}, "sites": [["Ba", "2a", 0, 0, 0], ["Mn", "4d", 0, 0.5, 0.25], ["As", "4e", 0, 0, 0.3593]], "relaxed_in": "r²SCAN", "starting_structure": "a calculated one from the Materials Project"}, "notes_on_the_results": {"notes": ["U: Mn 5.20 eV. V: Mn–As 0.17 eV at 2.55 Å.", "Even in the doubled cell that was used, the shifted atom repeats every 8.3 Å, so U and V may not have fully converged.", "Raising the d levels of one Mn atom drives electrons out of its shell at 0.102 per eV with the potential held, and at 0.0666 once the other electrons have responded. U is roughly the difference of those two rates' reciprocals.", "Occupations of the natural d orbitals, out of 1: Mn, 5.22 electrons, majority 0.99 × 5 and minority 0.06 × 4, 0.04.", "Band gap: U and V give 0.97 eV, the same U alone gives 0.94 eV, and plain r²SCAN gives 0.58 eV.", "Moments within atomic spheres, with U and V, with the same U alone and with neither, in turn: Mn 4.39, 4.40 and 3.93 μB.", "Within 0.3 eV of the k-mesh's band edges, the valence band is 80% As p and 16% Mn d, and the conduction band 7% Mn d and 92% other orbitals. Here d is counted on the 2+ ions' orbitals, and the other orbitals are all the rest, such as s bands and the other cations' empty shells."]}, "run_times": {"this_calculation": ["r²SCAN+U+V self-consistent Hubbard parameters by finite-difference linear response in the cell and a supercell, with ground states and bands (40 atoms, 2×2×2 k-mesh, spin-polarised): 24 min on 16 vCPUs (Intel Xeon)."]}}